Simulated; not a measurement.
{"formula": "CeIrH3", "space_group": "Cmcm", "property": "plasma frequency and Fermi velocity", "method": {"name": "r²SCAN", "program": "The DFT code and BoltzTraP2 26.3.1", "known_error": "In our tests on 28 metals, its plasma frequencies missed the measured ones by 13% in the median and were mostly too high, most of all in the magnets Fe and FeSn, at 1.7 and 2.6 times the measured."}, "notes": ["BoltzTraP2 interpolated the bands from 791 irreducible k-points. The sums over the Fermi surface are at 300 K, without spin–orbit coupling. The plasma frequency is Drude's, unscreened. All electrons are taken to have one mean free path λ, which isn't calculated. Correlations that make electrons heavier are left out.", "These are the figures of the magnetic order that is given, and can change much with that order.", "Where Ce's 4f states lie at the Fermi level, their correlation can make the real velocity and plasma frequency far lower.", "The remaining notes are on the crystal's structure and ground state.", "r²SCAN leaves the 4f electron of trivalent Ce at the Fermi level, which can make an insulator a metal. A partly filled 4f shell has several states in r²SCAN, and a calculation can end in one that is up to 0.1 eV per atom above the lowest.", "r²SCAN can give a metal moments that are too large, or that the real one lacks, and can choose the wrong order."], "caution": "Some of these results are doubtful; see the notes after them.", "values": {"plasma_frequency_eV": 3.62, "rms_fermi_velocity_1e5_m_per_s": 5.31, "resistivity_times_mean_free_path_1e-16_ohm_m2": 24.4, "lowest_plasma_frequency_eV": 0.84, "highest_plasma_frequency_eV": 6.13, "resistivity_times_mean_free_path_along_best_axis_1e-16_ohm_m2": 9.04, "resistivity_times_mean_free_path_along_worst_axis_1e-16_ohm_m2": 269, "spin_polarisation_of_current_percent": -31}, "structure": {"cell": {"a": 3.982, "b": 11.788, "c": 4.776}, "sites": [["Ce", "4c", 0, 0.126, 0.25], ["Ir", "4c", 0, 0.4213, 0.25], ["H", "4c", 0, 0.9186, 0.25], ["H", "8f", 0, 0.3186, 0.0079]], "relaxed_in": "r²SCAN", "starting_structure": "a calculated one from the Alexandria database"}, "ground_state": {"method": "r²SCAN", "program": "dft", "energy_above_hull_meV_per_atom": 11, "magnetic_order": "ferromagnetic"}, "notes_on_the_results": {"notes": ["The plasma frequency is 6.13 eV along a, 1.04 along c and 0.84 along b, with a root mean square of 3.62.", "The resistivity times λ is 9.04 × 10⁻¹⁶ Ω m² along a, 115 along c and 269 along b, with a harmonic mean of 24.4.", "The mean plasma frequency is 2.14 eV for the majority spin and 2.93 eV for the minority spin, which add in squares. In these sums the two spins have 0.16 and 0.04 states per eV and atom, with root-mean-square velocities of 3.52 and 9.36 × 10⁵ m/s. With one relaxation time, the current's spin polarisation is 31%, in favour of the minority spin.", "Its free electrons move almost only along one direction. Such a metal often opens a gap by a Peierls distortion, which needs a larger cell or less symmetry than the relaxation allows."]}, "run_times": {"this_property": ["r²SCAN single point with band energies, 5 runs (10 atoms, 756 k-points, spin-polarised): from 13 s to 29 s (both of those: bands at 320 k-points) on 16 vCPUs (Intel Xeon), summing to 1.8 min.", "BoltzTraP2, band interpolation and Boltzmann transport, 3 runs (10 atoms, 10 bands): from 8 s (318 irreducible k-points) to 11 s (122 irreducible k-points) on 4 vCPUs (AMD EPYC), summing to 29 s.", "Together these used 30 vCPU-minutes."]}}